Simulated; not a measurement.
{"formula": "BaUZrO6", "space_group": "P-31c", "property": "orbital make-up of the electronic states", "method": {"name": "r²SCAN, with Löwdin's projections of the states", "program": "our DFT code", "known_error": "In our tests on 61 crystals, our DFT code and VASP agreed within 0.05 eV on a centre and 1 point on a share nine times in ten, but another choice of orbitals often changes a share by 10 to 60% of itself, and typically moves a centre by 0.1 eV, or by 0.3 for an early metal's d and 0.7 for a metal's p."}, "notes": ["Our DFT code projects the states on free atoms' orbitals, made orthogonal by Löwdin's method, and our own script averages over energy, so counts and shares are approximate.", "A shell's centre is the mean energy of the middle 80% of its filled states, over all its element's atoms, and its marks are the means around their 10% and 90% points. Its count includes its share of the bonds, so a formally empty shell has one too.", "What a shell has below the lowest energy that is counted, as in the 2s bands of N, O and F, is left out, so its count can be short.", "Energies are from the valence-band top, and states are counted down to −12 eV, or −17 for Ba 5p. A shell may have gaps between its marks, so its centre is a mean and needn't be a level. Weight in a distant band can pull a mark far out, and the centre too.", "In reality the 5f states of U are much changed by spin–orbit coupling and by correlation, which are left out, so their figures are only a rough guide.", "The shares of the highest filled and the lowest empty state are means over any states that are degenerate with them. Those within 0.3 eV can differ, since a flatter band nearby can outweigh that state.", "The rest of the states lies in shells that aren't named, such as most elements' outer s, or in no orbital, as between the atoms. Most metals' empty p shells aren't projected on, so their neighbours' counts and shares take in part of that weight.", "The empty d shell of Ba is projected on for the shares, and not for the counts.", "The d shells of Ba and U are wide enough to take in part of the neighbours' states, so their weight in the filled states can be too high.", "These states are calculated without spin–orbit coupling, which would split Ba 5p.", "The remaining notes are on the crystal's structure and ground state.", "Where empty 5f levels set the gap, that in r²SCAN can be far narrower than a hybrid functional's, and we haven't tested it against measurement.", "With spin–orbit coupling a gap in r²SCAN is usually too narrow, so it needn't be nearer the real one than the gap without."], "structure": {"cell": {"a": 5.7, "c": 11.068}, "sites": [["Ba", "2b", 0, 0, 0], ["U", "2c", "1/3", "2/3", 0.25], ["Zr", "2d", "2/3", "1/3", 0.25], ["O", "12i", 0.0027, 0.3832, 0.15]], "relaxed_in": "r²SCAN", "starting_structure": "a calculated one from the Alexandria database"}, "values": {"filled_shells": {"Ba 5p": {"electrons_per_atom": 5.9, "centre_eV": -10.16, "lower_mark_eV": -10.2, "upper_mark_eV": -9.6}, "U 6d": {"electrons_per_atom": 1.7, "centre_eV": -3.0, "lower_mark_eV": -3.5, "upper_mark_eV": -1.7}, "U 5f": {"electrons_per_atom": 2.4, "centre_eV": -1.59, "lower_mark_eV": -2.7, "upper_mark_eV": -0.5}, "Zr 4d": {"electrons_per_atom": 1.7, "centre_eV": -2.65, "lower_mark_eV": -3.5, "upper_mark_eV": -1.0}, "O 2p": {"electrons_per_atom": 4.8, "centre_eV": -1.83, "lower_mark_eV": -3.4, "upper_mark_eV": -0.4}}, "shares_within_0.3_eV_of_the_valence_band_top_percent": {"O 2p": 84, "U 5f": 7, "Ba 5d": 1, "Zr 4d": 1, "the rest": 7}, "shares_within_0.3_eV_of_the_conduction_band_bottom_percent": {"U 5f": 96, "O 2p": 3}, "shares_of_the_highest_filled_state_percent": {"O 2p": 82, "U 5f": 8, "Ba 5d": 1, "the rest": 8}, "shares_of_the_lowest_empty_state_percent": {"U 5f": 97, "O 2p": 2, "Ba 5d": 1}}, "ground_state": {"method": "r²SCAN", "program": "our DFT code", "energy_above_hull_meV_per_atom": 74, "magnetic_order": "none"}, "notes_on_the_results": {"notes": ["The highest energy at which Ba 5p holds most of the states is −10.08 eV, and the next band begins 6.35 eV above that."]}, "run_times": {"this_property": ["Our DFT code, r²SCAN single point with density of states, 2 runs (18 atoms, 75 k-points, 605-point k-mesh for the density of states): 10 to 21 s each on 16 vCPUs.", "Of these, the runs added for the analysis of the shells (methods run: r²SCAN) used 2.7 vCPU-minutes.", "Of these, the runs added for the analysis of the band edges (methods run: r²SCAN) used 5.6 vCPU-minutes.", "A calculation may also rest on runs that weren't added for it."]}}